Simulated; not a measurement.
{"material": "amorphous Sn₇Te₆₂S₃₁", "nominal_atomic_percent": {"S": 31.0, "Sn": 7.0, "Te": 62.0}, "how_its_cells_were_made": "A learned potential (a NEP) cooled 6 melts of about 100 atoms (starting temperature 1200 K) at 0.7 K/ps, under 0.3 GPa, and another, PET-MAD, annealed them. VASP, in r²SCAN+rVV10 without spin, then relaxed each glass's atoms and volume at 0 K. The melts were cooled under a load, which was chosen to bring six trial glasses near their measured densities. So fast a quench leaves more disorder than a real glass has, and the composition may really crystallise or unmix.", "cell": "Number 4 of 6. One cell's values scatter about the glass's.", "atoms_in_the_cell": {"S": 31, "Sn": 7, "Te": 62}, "structure": {"method": "A learned potential's quench, last relaxed in r²SCAN+rVV10 by our DFT code.", "cubic_cell_side_angstrom": 14.724, "positions_angstrom": {"S": [[9.76, 12.64, 10.06], [12.16, 8.46, 1.91], [3.5, 5.53, 10.53], [4.45, 11.78, 4.17], [14.24, 6.63, 6.23], [5.2, 8.04, 6.17], [3.5, 9.35, 9.48], [11.22, 1.98, 0.56], [0.32, 10.72, 7.91], [9.18, 1.41, 11.83], [14.21, 5.54, 3.02], [8.91, 8.64, 3.7], [11.22, 6.03, 4.52], [12.0, 9.41, 5.68], [0.01, 7.64, 9.44], [6.03, 1.78, 7.13], [11.88, 10.19, 9.2], [4.38, 14.53, 9.61], [6.47, 2.17, 3.07], [10.73, 12.99, 13.68], [5.78, 2.2, 12.53], [13.57, 2.98, 5.38], [14.63, 14.08, 2.22], [14.46, 1.98, 14.67], [0.53, 9.02, 3.86], [14.07, 13.21, 0.47], [5.52, 5.14, 10.66], [8.05, 5.98, 5.65], [11.09, 6.87, 8.03], [10.93, 13.5, 2.79], [7.93, 0.59, 0.46]], "Sn": [[10.21, 14.49, 0.8], [9.03, 13.71, 12.11], [13.16, 7.66, 4.08], [13.11, 8.46, 7.76], [1.13, 9.81, 10.22], [12.29, 5.04, 6.66], [9.88, 7.79, 5.88]], "Te": [[6.59, 12.48, 12.85], [2.29, 13.07, 3.17], [3.09, 6.75, 1.53], [1.81, 2.86, 0.75], [4.23, 2.22, 8.72], [9.5, 14.48, 8.43], [8.36, 9.27, 7.92], [6.39, 13.56, 1.18], [4.24, 9.58, 3.15], [13.07, 0.93, 11.68], [5.72, 7.0, 8.41], [12.1, 8.57, 12.9], [9.23, 3.54, 1.0], [5.26, 14.5, 5.96], [7.15, 1.95, 10.58], [12.32, 2.29, 3.4], [7.78, 4.97, 7.77], [13.74, 4.14, 9.13], [2.1, 12.41, 11.67], [0.53, 14.64, 13.52], [5.02, 4.98, 0.64], [12.96, 6.38, 11.15], [11.48, 2.9, 10.13], [7.24, 5.95, 2.08], [2.05, 1.96, 11.47], [1.38, 14.67, 5.29], [9.38, 9.47, 12.05], [2.65, 11.57, 0.07], [13.0, 10.73, 11.21], [8.68, 7.09, 10.92], [13.53, 13.66, 5.69], [1.59, 14.08, 9.43], [2.81, 8.53, 5.82], [13.52, 1.18, 7.32], [9.71, 3.14, 4.18], [4.5, 9.3, 11.65], [14.58, 11.3, 3.33], [1.71, 8.12, 12.59], [9.8, 12.93, 6.24], [11.84, 10.86, 2.01], [4.29, 0.23, 12.45], [4.13, 0.46, 0.67], [4.74, 5.11, 5.05], [6.82, 10.72, 10.62], [6.73, 6.36, 12.83], [4.29, 2.54, 3.99], [2.36, 11.14, 6.7], [7.39, 11.26, 6.26], [3.5, 5.21, 7.93], [2.15, 5.61, 3.9], [13.46, 13.79, 9.68], [0.75, 9.54, 14.72], [8.05, 7.88, 0.25], [11.3, 4.47, 12.6], [10.87, 5.88, 0.66], [7.98, 0.83, 4.51], [5.91, 12.81, 8.18], [10.12, 3.03, 7.04], [5.04, 10.17, 0.48], [13.55, 5.14, 0.72], [9.37, 10.96, 3.31], [2.52, 4.17, 13.1]]}}, "density": {"method": "The volume that VASP's r²SCAN+rVV10 gave after the learned potential's quench.", "known_error": "It was about 4% under the measured density in 32 chalcogenide glasses and films.", "g_per_cm3": 5.06}, "thermal_conductivity": {"method": "Calculated by the harmonic theory of Allen and Feldman, in r²SCAN+rVV10 without spin, by our plane-wave PAW DFT code. That relaxed the cell's atoms again at its volume, to 0.003 eV/Å, and found its force constants by perturbation theory, at 300 eV and Γ. They were interpolated to 4×4×4 wavevectors, with the long-ranged forces of the Born charges. A mode's diffusivity sums its couplings to the others by the heat flux, and we gave that sum's delta function a Gaussian's standard deviation of 0.33 meV, which is four spacings of the lower half of the modes. The modes have Bose–Einstein statistics, and the structure is frozen at every temperature. Anharmonicity, the long free paths of sound waves, any electrons' heat and a film's interfaces are left out.", "known_error": "It usually reads low, and it failed its check on changes. For about 35 chalcogenide glasses and films at room temperature, it gave a median of about 0.75 of the measured value, and 0.6 to 1.15 for eight in ten. Most bulk selenides read about 0.7, as did Ge₂Sb₂Te₅, the best-measured film, while one laboratory's films and two Te-rich glasses mostly read high. It followed the changes among bulk Ge–Ga–Se glasses, but among like tellurides it did worse than assuming none. Other temperatures are unchecked, and many such glasses soften or crystallise below 600 K.", "at_300_k_w_per_m_k": 0.153, "along_x_y_and_z_at_300_k_w_per_m_k": [0.144, 0.15, 0.165], "by_temperature_w_per_m_k": {"100 K": 0.142, "150 K": 0.148, "200 K": 0.151, "250 K": 0.152, "300 K": 0.153, "400 K": 0.154, "500 K": 0.154, "600 K": 0.155}}, "dielectric_response": {"method": "Perturbation theory in r²SCAN+rVV10 by our DFT code, on one shifted k-point, with the ions' part from the harmonic modes at Γ. One soft mode can dominate that part in a cell.", "known_error": "These weren't checked against measurements, and defect levels in a quenched cell's gap can inflate them. In 99 chalcogenide cells the electronic constant was a median 6% above that of a method in VASP, and the static one 9%. In this cell, the program warned that the k-points may be too few for this response.", "electronic_dielectric_constant": 15.5, "static_dielectric_constant": 38.4, "mean_born_charges_e": {"S": -2.08, "Sn": 4.14, "Te": 0.57}}, "run_times": ["r²SCAN+rVV10 relaxation, perturbation theory with a field and Allen–Feldman sums in our DFT code (100 atoms): 1,089 s on 16 vCPUs (AMD EPYC)."]}